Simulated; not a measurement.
{"formula": "Sb2Se3", "space_group": "R-3m", "property": "surface energy and band edges", "of": {"face": "(0 1 -1 11)", "termination": "Se (out of SbSe), with Sb (out of SbSe) at 0.53 Å and Se at 1.33 Å beneath it as cut"}, "method": {"name": "r²SCAN+rVV10 on a slab, with HSE06 for the band edges that are marked so", "program": "dft", "known_error": "In our tests on ten faces, ionisation energies were on average 0.4 eV off in HSE06 and 0.8 in r²SCAN, and up to 1.1 and 1.7 too low (MgO), and seven faces' affinities 0.3 and 0.4 eV off on average, and up to 0.9 and 1.2; the surface energy is untested."}, "notes": ["Layers, chains or molecules can stay where the learned potential left them, with forces under the limit, so the outer atoms' moves are unsure.", "The cut isn't flat, but goes round some atoms.", "The cut breaks 6.2 Sb–Se (2.79 to 2.99 Å) bonds per nm², for the two new faces together.", "The slab is bare and stoichiometric. A learned potential (PET-OMat) chose its cut and starting positions, from which r²SCAN+rVV10 relaxed it, with its middle held. A reconstruction may have been missed.", "The remaining notes are on the crystal's structure and ground state.", "With spin–orbit coupling a gap in r²SCAN+rVV10 is usually too narrow, so it needn't be nearer the real one than the gap without."], "caution": "Some of these results are doubtful; see the notes after them.", "structure": {"cell": {"a": 4.03, "c": 28.992}, "sites": [["Sb", "6c", 0, 0, 0.3981], ["Se", "3a", 0, 0, 0], ["Se", "6c", 0, 0, 0.2153]], "relaxed_in": "r²SCAN+rVV10", "starting_structure": "a calculated one from the Open Quantum Materials Database", "slab": {"atoms": 45, "thickness_A": 18.9, "surface_cell": {"a": 4.03, "b": 16.16, "gamma": 82.8}}}, "values": {"surface_energy_J_per_m2": 0.27, "ionisation_energy_eV": 4.65, "electron_affinity_eV": 4.5, "ionisation_energy_hse06_eV": 4.74, "electron_affinity_hse06_eV": 4.41, "gap_at_face_eV": 0.15, "tensile_surface_stress_averaged_over_directions_N_per_m": 0.2, "outer_atoms_move_out_from_slab_middle_A": {"Se": -0.08}}, "measured": ["Measured on Sb2Se3 (Pnma): electron affinity 4.15 eV.", "Measured on Sb2Se3 (orthorhombic, Pbnm setting, Pnma): ionisation energy 5.13 eV ((100) face, XPS valence band edge and secondary electron cut-off)."], "ground_state": {"method": "r²SCAN+rVV10", "program": "dft", "energy_above_hull_meV_per_atom": 17, "magnetic_order": "none"}, "notes_on_the_results": {"notes": ["The surface stress isn't converged with thickness: a thinner slab gives 0.4 N/m.", "The values leave out spin–orbit coupling, which takes the crystal's gap from 0.15 to 0.00 eV, and can move both band edges. If it inverts the bands, the real face may have states that cross the gap.", "The remaining notes are on the crystal's structure and ground state.", "The crystal lies 17 meV per atom above another structure of this formula, a measured one (COD 1537807) in space group Pnma, whose strongest bonds, judged by their lengths, form chains.", "In r²SCAN+rVV10, a gap as narrow as this crystal's is often half the real one, or less."]}, "run_times": {"this_property": ["The learned potential PET-OMat, first guess at the structure, which DFT may not use (5 atoms): 8 s on 4 vCPUs (Intel Xeon).", "The learned potential PET-OMat, screening and relaxations of candidate slabs, 3 runs (at most 128 atoms): from 38 s (1 face) to 1.9 min (14 faces) on 16 vCPUs (AMD EPYC), summing to 3.3 min.", "r²SCAN+rVV10 relaxation in a fixed cell (10 atoms, 36 k-points, cell with vacuum, 4 steps): 12 s on 4 vCPUs (AMD EPYC).", "r²SCAN+rVV10 relaxation in a fixed cell, 4 runs (cell with vacuum): from 8 s (15 atoms, 36 k-points, 2 steps) to 73 s (45 atoms, 12 k-points, 7 steps) on 16 vCPUs (AMD EPYC), summing to 2.9 min.", "r²SCAN+rVV10 single point, 7 runs: from 6 s (10 atoms, 16 k-points, cell with vacuum) to 27 s (30 atoms, 4 k-points, cell with vacuum) on 4 vCPUs (AMD EPYC), summing to 95 s.", "r²SCAN+rVV10 single point, 3 runs (cell with vacuum): from 17 s (30 atoms, 21 k-points) to 35 s (45 atoms, 14 k-points) on 16 vCPUs (AMD EPYC), summing to 72 s.", "r²SCAN+rVV10 single point with band energies, 2 runs (cell with vacuum): 10 s (15 atoms, 49 k-points, bands at 16 k-points) and 1.7 min (45 atoms, 14 k-points, bands at 24 k-points) on 16 vCPUs (AMD EPYC).", "r²SCAN+rVV10 single point with band energies, 2 runs (5 atoms, bands at 1 k-point): 6 s (121 k-points) and 6 s (147 k-points) on 4 vCPUs (AMD EPYC).", "HSE06 single point with band energies, 3 runs (5 atoms, 121 k-points): from 12 s to 34 s (both of those: bands at 3 k-points) on 16 vCPUs, summing to 62 s.", "HSE06 single point, 2 runs (cell with vacuum): 28 s (10 atoms, 16 k-points) and 19 min (30 atoms, 4 k-points) on 16 vCPUs (AMD EPYC).", "Together these used 8.0 vCPU-hours.", "These runs were for 3 cuts of its faces together."]}}